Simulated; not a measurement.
{"formula": "CrMo2S4", "space_group": "C2/c", "property": "band gap", "method": {"name": "HSE06, without phonons or spin–orbit coupling", "program": "dft", "known_error": "In our tests on 44 magnetic insulators of 3d metals, HSE06 missed the measured gap, mostly an edge of absorption, by 0.7 eV on average, and was usually too wide."}, "notes": ["Whether the gap is direct is judged in the zone of the magnetic cell, which is twice as large as the crystal's primitive cell and folds its bands.", "HSE06 can open a false gap in a magnetic chalcogenide, pnictide or intermetallic compound of V, Cr, Fe, Co or Ni that is really a metal, or make a real gap far too wide: in one of our tests three times the measured one.", "The remaining notes are on the crystal's structure and ground state.", "A measured crystal that otherwise matches it is reported with a distortion to a lower symmetry, which the calculated one lacks.", "r²SCAN can give a metal moments that are too large, or that the real one lacks, and can choose the wrong order."], "caution": "The crystal's structure or ground state is in some doubt; see the notes after the results.", "values": {"band_gap_eV": 0.83, "gap_type": "indirect", "least_direct_gap_eV": 0.97}, "structure": {"cell": {"a": 11.921, "b": 6.555, "c": 13.018, "beta": 113.76}, "sites": [["Cr", "4e", 0, 0.1235, 0.25], ["Cr", "4e", 0, 0.6318, 0.25], ["Mo", "8f", 0.1532, 0.1491, 0.5064], ["Mo", "8f", 0.1604, 0.3983, 0.0077], ["S", "8f", 0.0039, 0.1302, 0.606], ["S", "8f", 0.0111, 0.3824, 0.1133], ["S", "8f", 0.2167, 0.1279, 0.3545], ["S", "8f", 0.2338, 0.3777, 0.8655]], "relaxed_in": "r²SCAN", "starting_structure": "a measured one from the Crystallography Open Database"}, "ground_state": {"method": "r²SCAN", "program": "dft", "energy_above_hull_meV_per_atom": 15, "band_gap_eV": 0.0, "magnetic_order": "antiferromagnetic"}, "notes_on_the_results": {"notes": ["The structure was relaxed as a metal's, since r²SCAN leaves it no gap.", "The remaining notes are on the crystal's structure and ground state.", "The crystal's relaxation began in space group Cc with 28 atoms in the primitive cell, and ended within 0.03 Å of the higher symmetry of space group C2/c.", "The ground state's bands, in r²SCAN, touch or overlap only slightly, and that functional can close a real gap."]}, "run_times": {"this_property": ["HSE06 single point with band energies, 5 runs (56 atoms, 6 k-points, spin-polarised): from 99 s (bands at 3 k-points) to 5.0 min (bands at 15 k-points) on 32 vCPUs (AMD EPYC), summing to 20 min.", "PBEsol+U single point, 5 runs (56 atoms, 4 k-points, spin-polarised): 41 to 79 s each on 4 vCPUs, summing to 4.6 min.", "PBEsol+U search for the lowest filling of the orbitals (56 atoms, 4 k-points, spin-polarised, light settings): 2.9 min on 16 vCPUs (AMD EPYC).", "HSE06 single point with band energies (56 atoms, 6 k-points, bands at 3 k-points, spin-polarised): 25 min on 32 vCPUs (AMD EPYC).", "Together these used 25 vCPU-hours."]}}